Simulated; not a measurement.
{"formula": "Ti2Ni2Cu2InAl", "space_group": "P-4m2", "property": "Bader charges", "method": {"name": "r²SCAN, with Bader's analysis of the density", "program": "our DFT code", "known_error": "In our tests on over 100 crystals, our DFT code's and VASP's mean charges of an element differed by 0.01 e in the median, and by about 0.3 e at most, in perchlorates, where our DFT code's match a calculation with all the electrons."}, "notes": ["A Bader charge is not an oxidation state: in a salt it's usually smaller, and in an alloy it also counts how the atoms share the space.", "Our own script averages the atoms' charges, and gives any maximum of the density on a bond between two like atoms of a non-metal or metalloid to those atoms.", "Electrons between the atoms, as in an electride, count as an atom's unless the density has a maximum there."], "values": {"mean_charges_e": {"Ti": 1.36, "Ni": -1.24, "Cu": -0.86, "In": -0.04, "Al": 1.53}, "mean_basin_volumes_Å3": {"Ti": 10.1, "Ni": 16.6, "Cu": 15.3, "In": 17.5, "Al": 7.6}}, "structure": {"cell": {"a": 4.237, "c": 6.076}, "sites": [["Ti", "1a", 0, 0, 0], ["Ti", "1c", 0.5, 0.5, 0.5], ["Ni", "2g", 0, 0.5, 0.2702], ["Cu", "2g", 0, 0.5, 0.731], ["In", "1b", 0.5, 0.5, 0], ["Al", "1d", 0, 0, 0.5]], "relaxed_in": "r²SCAN", "starting_structure": "a calculated one from the Open Quantum Materials Database"}, "ground_state": {"method": "r²SCAN", "program": "our DFT code", "energy_above_hull_meV_per_atom": 6, "magnetic_order": "none"}, "run_times": {"this_property": ["Our DFT code, r²SCAN single point with Bader charges (8 atoms, 810 k-points): 46 s on 4 vCPUs (AMD EPYC)."]}}